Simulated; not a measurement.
{"material": "amorphous Ta₅₂Ge₂₇Pb₂₁ oxide", "family": "optical oxide films and glasses", "design": {"base": "Ta", "second": "Ge", "second_percent": 27, "third": "Pb", "third_percent": 21, "fourth": null, "fourth_percent": 0}, "nominal_atomic_percent": {"Ge": 8.85, "O": 67.21, "Pb": 6.89, "Ta": 17.05}, "method": "One cell of this glass, which learned potentials quenched from the melt and DFT then relaxed. One cell's values scatter about the glass's. Springs kept the hot anions from pairing. So fast a quench leaves more disorder than a real glass has, and the composition may really crystallise or unmix. VASP then calculated the cells in r²SCAN+rVV10 at one k-point, without spin. A cell counts as relaxed if no force is over 0.15 eV/Å. A learned potential proposes how the ions follow a strain or a field, and directions in which it slides are pinned. That can leave one cell's modulus a fifth too high. The moduli are Voigt's averages, an upper bound. Neighbours are counted within 1.32 times the cation's usual distance to its three nearest anions, and their means are over the cations. The mean bond length averages each kind of bond's median. The formation energy is from the elements' crystals and molecules, whose runs had their own cutoff and k-meshes, with no correction. The electrons' responses are plain r²SCAN's. The spectrum is of independent electrons on a finer mesh, with the empty bands raised by HSE06's shift. Tauc's line is fitted where α is 30,000 to 200,000 per cm, and no gap is given where it ends well below the cells' lowest transitions. The index is at 633 nm, from ε∞ in a finite field, with that spectrum's dispersion.", "check_against_measurements": {"summary": "Against measurements on dense films and bulk glasses of oxides and oxynitrides, this method's mean error, and its root-mean-square error in a change, were: density 1% low and 5% (45 cases); Young's modulus 18% low and 21% (29 cases); index 1% high and 3% (34 cases); dielectric constant κ 3% low and 37% (76 cases); Tauc gap 13% low and 23% (31 cases, and 1 with no value). Over amorphous materials of all sorts, they were 1% high and 2% for 50 bond lengths, and 1% high and 13% for 53 coordination numbers. No formation energy or thermal conductivity was compared.", "properties": {"density": {"bar": "met", "least_change_taken_as_resolved": "12%"}, "Young's modulus": {"bar": "missed, with an error in a change of 21% (23% among films), against a bar of 11% and 64% for predicting no change", "least_change_taken_as_resolved": "26%"}, "refractive index": {"bar": "missed, with an error in a change of 4.1% among films, against a bar of 3.5% and 19% for predicting no change", "least_change_taken_as_resolved": "7%"}, "dielectric constant κ": {"bar": "missed, with an error in a change of 37% (45% among films), against a bar of 15% and 90% for predicting no change", "least_change_taken_as_resolved": "57%"}, "Tauc gap": {"bar": "missed, with an error in a change of 23%, against a bar of 9% and 39% for predicting no change", "least_change_taken_as_resolved": "26%"}, "mean bond length": {"bar": "missed, with an error in a change of 2.7% among films, against a bar of 2% and 22% for predicting no change", "least_change_taken_as_resolved": "4%"}, "mean coordination number": {"bar": "missed, with an error in a change of 13% (15% among films), against a bar of 10% and 69% for predicting no change", "least_change_taken_as_resolved": "17%"}}}, "atoms_in_the_cell": {"Ge": 9, "O": 65, "Pb": 7, "Ta": 16}, "density_g_per_cm3": 7.017, "youngs_modulus_gpa": 68.214, "mean_coordination": 5.438, "mean_bond_length_angstrom": 2.092, "formation_energy_ev_per_atom": -2.438, "static_dielectric_constant": 17.061, "refractive_index": 2.059, "tauc_gap_ev": 4.339, "bulk_modulus_gpa": 55.991, "shear_modulus_gpa": 26.298, "electronic_dielectric_constant": 4.064, "hse06_gap_between_levels_at_gamma_ev": 4.403, "failures": [], "structure_from_the_learned_potential": {"cubic_cell_side_angstrom": 11.337, "positions_angstrom": {"Ge": [[8.423, 1.952, 0.145], [4.616, 9.053, 11.265], [0.452, 7.804, 3.958], [3.731, 7.622, 7.294], [0.586, 7.147, 7.226], [2.296, 1.369, 10.893], [3.721, 0.763, 3.984], [11.148, 3.192, 4.367], [9.522, 4.533, 10.379]], "O": [[10.676, 2.066, 3.098], [10.163, 8.903, 4.256], [10.583, 8.015, 7.98], [4.841, 7.794, 3.422], [4.858, 3.167, 6.551], [9.191, 5.93, 9.371], [4.232, 2.455, 4.102], [7.109, 1.09, 10.672], [8.674, 3.932, 2.803], [10.179, 5.537, 0.683], [4.546, 9.176, 7.477], [11.022, 0.144, 8.102], [2.384, 0.372, 2.938], [4.171, 7.298, 11.276], [7.061, 2.347, 4.43], [2.427, 10.913, 7.997], [1.062, 8.72, 0.983], [4.034, 9.787, 1.455], [2.603, 3.102, 7.633], [5.639, 10.019, 10.092], [0.221, 7.036, 5.535], [7.799, 7.366, 7.577], [9.766, 7.993, 10.985], [1.175, 2.601, 5.226], [2.697, 2.651, 0.638], [3.961, 7.038, 5.678], [8.343, 9.693, 9.2], [5.549, 5.208, 4.228], [3.888, 5.446, 2.118], [8.223, 1.418, 1.789], [6.213, 8.789, 1.015], [8.715, 9.695, 1.37], [2.011, 8.128, 7.491], [0.823, 7.222, 10.067], [3.735, 0.963, 9.932], [5.721, 0.291, 8.115], [1.399, 9.292, 3.694], [2.976, 4.613, 4.955], [9.065, 3.357, 9.004], [3.084, 0.884, 5.653], [7.304, 7.503, 10.297], [0.846, 5.5, 7.764], [2.005, 6.839, 3.606], [9.623, 2.956, 5.23], [11.229, 2.944, 7.745], [4.943, 10.873, 3.821], [9.942, 1.393, 10.785], [11.201, 4.729, 3.544], [1.563, 11.296, 0.3], [1.084, 2.002, 9.73], [7.187, 4.628, 6.322], [8.367, 3.704, 0.126], [10.912, 7.12, 2.54], [3.278, 9.474, 10.073], [1.624, 5.705, 0.804], [10.897, 10.734, 2.367], [7.283, 9.347, 3.495], [8.882, 6.184, 4.431], [8.882, 0.258, 4.182], [8.131, 6.761, 1.872], [11.277, 4.217, 10.221], [8.535, 0.922, 8.361], [4.318, 6.485, 8.426], [2.68, 4.535, 9.96], [5.109, 4.649, 10.958]], "Pb": [[6.3, 5.777, 9.07], [4.608, 2.974, 9.209], [9.452, 4.579, 6.984], [1.022, 11.104, 6.269], [7.024, 7.083, 5.311], [0.945, 9.602, 9.758], [0.669, 3.535, 1.166]], "Ta": [[8.915, 7.836, 8.953], [8.722, 2.091, 3.502], [1.32, 10.336, 2.052], [5.488, 9.356, 2.802], [10.35, 1.664, 8.883], [9.197, 10.043, 3.207], [7.232, 11.248, 9.197], [6.05, 3.72, 5.209], [9.507, 5.617, 2.822], [4.105, 10.588, 8.691], [3.627, 5.547, 0.256], [8.071, 8.084, 0.615], [3.02, 2.922, 5.764], [0.263, 6.997, 0.423], [1.275, 3.962, 8.818], [3.654, 6.15, 3.949]]}}, "structure_relaxed_by_dft": {"cubic_cell_side_angstrom": 11.264, "positions_angstrom": {"Ge": [[8.333, 1.927, 0.176], [4.535, 8.994, 11.169], [0.452, 7.754, 3.942], [3.726, 7.579, 7.24], [0.597, 7.1, 7.184], [2.307, 1.382, 10.851], [3.75, 0.796, 3.954], [11.089, 3.159, 4.37], [9.435, 4.514, 10.329]], "O": [[10.626, 2.017, 3.104], [10.11, 8.84, 4.232], [10.529, 7.988, 7.936], [4.766, 7.738, 3.377], [4.843, 3.196, 6.554], [9.117, 5.899, 9.287], [4.253, 2.489, 4.087], [7.005, 1.076, 10.634], [8.616, 3.879, 2.79], [10.088, 5.473, 0.68], [4.532, 9.146, 7.365], [10.9, 0.133, 8.033], [2.399, 0.415, 2.923], [4.105, 7.246, 11.245], [7.026, 2.285, 4.462], [2.344, 10.863, 7.922], [1.08, 8.651, 0.994], [3.939, 9.736, 1.44], [2.607, 3.015, 7.631], [5.579, 9.963, 9.995], [0.189, 6.953, 5.504], [7.736, 7.367, 7.494], [9.714, 7.917, 10.914], [1.175, 2.52, 5.227], [2.748, 2.66, 0.67], [4.006, 6.934, 5.657], [8.296, 9.646, 9.209], [5.542, 5.176, 4.159], [3.841, 5.327, 2.114], [8.161, 1.348, 1.811], [6.139, 8.768, 0.972], [8.678, 9.668, 1.307], [2.011, 8.104, 7.385], [0.853, 7.193, 9.977], [3.722, 0.932, 9.88], [5.649, 0.33, 8.034], [1.424, 9.25, 3.715], [2.928, 4.57, 4.936], [8.985, 3.347, 8.932], [3.137, 0.868, 5.633], [7.236, 7.444, 10.216], [0.879, 5.455, 7.711], [1.993, 6.796, 3.59], [9.561, 2.923, 5.235], [11.159, 2.921, 7.686], [4.974, 10.848, 3.771], [9.867, 1.409, 10.742], [11.148, 4.682, 3.509], [1.557, 11.235, 0.307], [1.076, 1.993, 9.699], [7.152, 4.627, 6.288], [8.247, 3.677, 0.125], [10.836, 7.073, 2.512], [3.226, 9.396, 9.953], [1.596, 5.643, 0.798], [10.858, 10.66, 2.358], [7.249, 9.251, 3.416], [8.836, 6.132, 4.412], [8.833, 0.218, 4.206], [8.058, 6.723, 1.866], [11.191, 4.197, 10.146], [8.439, 0.934, 8.317], [4.285, 6.491, 8.439], [2.693, 4.48, 9.911], [5.133, 4.639, 10.882]], "Pb": [[6.278, 5.707, 8.955], [4.684, 2.907, 9.165], [9.402, 4.618, 6.914], [0.958, 11.088, 6.161], [6.967, 7.087, 5.239], [0.873, 9.613, 9.668], [0.65, 3.488, 1.175]], "Ta": [[8.848, 7.806, 8.888], [8.674, 2.055, 3.516], [1.372, 10.262, 2.047], [5.436, 9.298, 2.761], [10.242, 1.664, 8.826], [9.163, 9.983, 3.163], [7.132, 11.171, 9.147], [6.02, 3.696, 5.173], [9.444, 5.577, 2.788], [4.041, 10.54, 8.586], [3.607, 5.47, 0.243], [7.996, 8.049, 0.604], [3.017, 2.89, 5.769], [0.261, 6.959, 0.399], [1.275, 3.913, 8.774], [3.641, 6.078, 3.91]]}}, "run_times": ["melt and quench on the learned potential PET-MAD-S 1.6 (with VASP's single points, to correct its pressure), 6 runs (97 to 104 atoms): 6,220 to 12,089 s each on 4 vCPUs (AMD EPYC, Intel Xeon).", "r²SCAN+rVV10 relaxation in VASP, 6 runs (97 to 104 atoms): 1,421 to 7,437 s each on 16 vCPUs (AMD EPYC, Intel Xeon).", "r²SCAN response to a field in VASP, 4 runs (97 to 104 atoms): 2,413 to 4,339 s each on 16 vCPUs (AMD EPYC).", "r²SCAN+rVV10 force constants in VASP, 4 runs (97 to 104 atoms): 1,417 to 1,816 s each on 16 vCPUs (AMD EPYC).", "r²SCAN+rVV10 elastic constants in VASP, 5 runs (97 to 104 atoms): 2,643 to 6,429 s each on 16 vCPUs (AMD EPYC, Intel Xeon).", "HSE06 levels in VASP, 4 runs (97 to 104 atoms): 402 to 882 s each on 16 vCPUs (AMD EPYC).", "r²SCAN optical spectrum in VASP, 4 runs (97 to 104 atoms): 1,239 to 1,542 s each on 16 vCPUs (AMD EPYC).", "r²SCAN response to a field in VASP (again, by damped steps, as the Born charges had missed their sum rule), 3 runs (97 to 104 atoms): 4,356 to 5,672 s each on 16 vCPUs (AMD EPYC, Intel Xeon).", "r²SCAN+rVV10 elastic constants in VASP, with no result: 2,916 s on 16 vCPUs (AMD EPYC)."]}